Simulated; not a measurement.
{"formula": "K2MnAuBr6", "space_group": "I4/m", "property": "a calculation that gave no result", "of": {"calculation": "a fit to the energies of spin orders", "settings": {"transition": "Curie"}}, "method": {"name": "a fit to the energies of spin orders, for the crystal as relaxed in r²SCAN+U+rVV10 (U = 1.7 eV on Mn)", "program": "The DFT code for the ground state"}, "notes": ["The remaining notes are on the crystal's structure and ground state.", "r²SCAN+U+rVV10 can choose the wrong magnetic order, or give one to a crystal that really has none."], "caution": "The crystal's structure or ground state is in some doubt; see the notes after the results.", "structure": {"cell": {"a": 7.188, "c": 11.51}, "sites": [["K", "4d", 0, 0.5, 0.25], ["Mn", "2a", 0, 0, 0], ["Au", "2b", 0, 0, 0.5], ["Br", "4e", 0, 0, 0.2239], ["Br", "8h", 0.1881, 0.3227, 0]], "relaxed_in": "r²SCAN+U+rVV10 (U = 1.7 eV on Mn)", "starting_structure": "a calculated one from the Alexandria database"}, "ground_state": {"method": "r²SCAN+U+rVV10", "program": "dft", "energy_above_hull_meV_per_atom": 68, "magnetic_order": "ferrimagnetic", "kind_of_order_is_decided_in_this_method": false}, "notes_on_the_results": {"notes": ["The calculation in r²SCAN+U+rVV10 (U = 1.7 eV on Mn) gave no ordering temperature. The couplings were to be fitted to the energies of collinear orders. 14 runs were made, in cells of up to 20 atoms, of which 10 are left out, for moments that changed their sizes or directions. The k-meshes have 32 to 64 points. That leaves too few to fix the couplings, so there are no values. Spins that turn over or change size with their order don't follow a Heisenberg model.", "The remaining notes are on the crystal's structure and ground state.", "The crystal's relaxation moved far from the starting structure.", "The crystal's relaxation began in space group P-1 with 10 atoms in the primitive cell, and ended within 0.03 Å of the higher symmetry of space group I4/m.", "The magnetic order is undecided, since the lowest states are too close to rank with confidence.", "The gap depends on the order: in r²SCAN+U+rVV10 and on the same k-points, another state, with opposed spins and no net moment, has a gap that is 0.15 eV wider.", "The crystal has moments on Au, which has no U, and in our tests on such compounds the gap in r²SCAN+U+rVV10 was typically a third of HSE06's."]}, "run_times": {"this_calculation": ["r²SCAN+U+rVV10 single point, 14 runs (spin-polarised): from 13 s (10 atoms, 4×4×4 k-mesh) to 65 s (20 atoms, 36 k-points) on 16 vCPUs (Intel Xeon), summing to 6.2 min."]}}